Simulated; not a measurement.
{"series": "Loss of cod from MMe2(cod) as a neutral molecule, in the gas", "what_changes": "the central atom, M", "about": "These values are gathered from the members' own records, and the series may have further members that aren't given here. A pair of members is compared in the methods that have both. The methods disagree on it if two put it in opposite orders, each by more than any stated margin, and it's otherwise too close to tell if one is within that margin. Signs are counted likewise. A percentage is null where the mean size is within the margin. Agreement between methods doesn't show that they're right.", "quantities": [{"quantity": "the reaction's enthalpy at 298 K, in kJ/mol", "methods_and_checks": ["Single points, in Gaussian bases, on PBE0-D3(BJ) structures, with shared vibrational and spin–orbit terms. CCSD(T) is in a triple-zeta basis, with MP2's correction to quadruple zeta. A member may never have been made. The check that follows covers only the members that are marked as within it. On 25 measured binding enthalpies of neutral ligands (mostly CO on transition metals, and amines and ethers on group 13), ωB97M-V is off by a mean of 13 kJ/mol (12%), and misses the marks that were set beforehand."], "members": [{"member": "NiMe2(cod)", "note": "ωB97M-V's reaction energy is 90 kJ/mol below CCSD(T)'s 242 (both electronic), so the main value is unsure. The methods disagree on the spin of NiMe2: the singlet is lower in r²SCAN-D4 and ωB97M(2). Every value is for the triplet. CCSD(T) is unsure for NiMe2(cod), whose T1 diagnostic is 0.044. CCSD(T) is unsure for NiMe2, whose T1 diagnostic is 0.046. Its own record has more doubts.", "ωB97M-V": 140.9, "PBE0-D3(BJ)": 143.3, "r²SCAN-D4": 212.5, "ωB97M(2)": 308.5, "CCSD(T)": 230.9}, {"member": "PdMe2(cod)", "ωB97M-V": 160.5, "PBE0-D3(BJ)": 161.3, "r²SCAN-D4": 178.8, "ωB97M(2)": 188.1, "CCSD(T)": 174.4}, {"member": "PtMe2(cod)", "ωB97M-V": 234.0, "PBE0-D3(BJ)": 236.7, "r²SCAN-D4": 240.2, "ωB97M(2)": 259.9, "CCSD(T)": 234.5}], "agreement": {"margin": 4.0, "all methods": {"on_each_member's_sign": {"agree": 3, "disagree": 0}, "on_each_pair's_order": {"agree": 1, "disagree": 2}}, "PBE0-D3(BJ) against ωB97M-V": {"on_each_member's_sign": {"agree": 3, "disagree": 0}, "on_each_pair's_order": {"agree": 3, "disagree": 0}, "mean_difference": 1.97, "mean_absolute_difference_as_percent_of_the_mean_size": 1.1, "mean_absolute_difference_in_changes_between_members_as_percent_of_their_mean_size": 2.0}, "r²SCAN-D4 against ωB97M-V": {"on_each_member's_sign": {"agree": 3, "disagree": 0}, "on_each_pair's_order": {"agree": 2, "disagree": 1}, "mean_difference": 32.0, "mean_absolute_difference_as_percent_of_the_mean_size": 17.9, "mean_absolute_difference_in_changes_between_members_as_percent_of_their_mean_size": 70.2}, "ωB97M(2) against ωB97M-V": {"on_each_member's_sign": {"agree": 3, "disagree": 0}, "on_each_pair's_order": {"agree": 1, "disagree": 2}, "mean_difference": 73.7, "mean_absolute_difference_as_percent_of_the_mean_size": 41.3, "mean_absolute_difference_in_changes_between_members_as_percent_of_their_mean_size": 152.2}, "CCSD(T) against ωB97M-V": {"on_each_member's_sign": {"agree": 3, "disagree": 0}, "on_each_pair's_order": {"agree": 1, "disagree": 1, "too_close_to_tell": 1}, "mean_difference": 34.8, "mean_absolute_difference_as_percent_of_the_mean_size": 19.5, "mean_absolute_difference_in_changes_between_members_as_percent_of_their_mean_size": 96.1}}}]}